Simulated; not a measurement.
{"series": "Capture at the (0/-1) level of Cu on a group-IV site, in several hosts", "what_changes": "the host", "about": "These values are gathered from the members' own records, and the series may have further members that aren't given here. A pair of members is compared in the methods that have both. The methods disagree on it if two put it in opposite orders, each by more than any stated margin, and it's otherwise too close to tell if one is within that margin. Signs are counted likewise. A percentage is null where the mean size is within the margin. Agreement between methods doesn't show that they're right.", "quantities": [{"quantity": "the level above the valence band, in eV", "methods_and_checks": ["DFT, in supercells of 120 to 224 sites, with the screened hybrid HSE06, r²SCAN with 1/ε∞ of exact exchange (DD-r²SCAN), the middle-range hybrid HISS and plain r²SCAN. Each has its own band edges and its own curves, along the line between the two charges' minima. A small v is a vacancy. HSE06's levels passed their lab check, missing 55 measured ones, mostly in Si, Ge and GaN, by 0.13 eV on average (10% of the gap), while HISS's and r²SCAN's failed it. HSE06's differences within a host missed by 0.14 eV, nearly their own mean size, its only three in oxides were about 0.4 eV too shallow, and no gate oxide or silicon nitride was checked."], "members": [{"member": "Cu_Ge in germanium", "note": "Its own record has further notes.", "HSE06": 0.15, "DD-r²SCAN": 0.15, "HISS": 0.15, "r²SCAN": 0.1}, {"member": "Cu_Si in SiGe, ordered as zinc blende (the real alloy is random)", "note": "Its own record has further notes.", "HSE06": 0.29, "HISS": 0.42, "r²SCAN": 0.22}, {"member": "Cu_Si in silicon", "note": "Its own record has further notes.", "DD-r²SCAN": 0.45, "HISS": 0.69, "r²SCAN": 0.31}, {"member": "Cu_Si in 3C-SiC", "note": "Its own record has further notes.", "HSE06": 1.36, "DD-r²SCAN": 1.52, "HISS": 1.64, "r²SCAN": 1.08}, {"member": "Cu_Si in 4H-SiC", "note": "It lies on the hexagonal site of Si.", "HSE06": 1.24, "DD-r²SCAN": 1.4, "HISS": 1.52, "r²SCAN": 0.97}, {"member": "Cu_C in diamond", "HSE06": 2.7, "DD-r²SCAN": 2.87, "HISS": 3.05, "r²SCAN": 2.28}]}, {"quantity": "the mean of the two charges' relaxation energies, in eV", "methods_and_checks": ["DFT, in supercells of 120 to 224 sites, with the screened hybrid HSE06, r²SCAN with 1/ε∞ of exact exchange (DD-r²SCAN), the middle-range hybrid HISS and plain r²SCAN. Each has its own band edges and its own curves, along the line between the two charges' minima. A small v is a vacancy. These missed their lab check: 20 in HSE06, mostly in GaN, were too large by 0.17 eV on average (53% of their mean), as an offset and not a factor, though changes within a host were good to 28%."], "members": [{"member": "Cu_Ge in germanium", "note": "Its own record has further notes."}, {"member": "Cu_Si in SiGe, ordered as zinc blende (the real alloy is random)", "note": "Its own record has further notes. HSE06's and DD-r²SCAN's rest on an extended curve.", "HSE06": 0.15, "DD-r²SCAN": 0.14, "r²SCAN": 0.03}, {"member": "Cu_Si in silicon", "note": "Its own record has further notes.", "HSE06": 0.19, "DD-r²SCAN": 0.17, "HISS": 0.35, "r²SCAN": 0.07}, {"member": "Cu_Si in 3C-SiC", "note": "Its own record has further notes.", "HSE06": 0.26, "DD-r²SCAN": 0.27, "r²SCAN": 0.24}, {"member": "Cu_Si in 4H-SiC", "note": "It lies on the hexagonal site of Si.", "HSE06": 0.27, "DD-r²SCAN": 0.27, "r²SCAN": 0.25}, {"member": "Cu_C in diamond", "DD-r²SCAN": 0.19, "r²SCAN": 0.17}]}, {"quantity": "the classical barrier to capturing an electron, in eV, where the level is in the gap and the curves give one under 2.5", "methods_and_checks": ["DFT, in supercells of 120 to 224 sites, with the screened hybrid HSE06, r²SCAN with 1/ε∞ of exact exchange (DD-r²SCAN), the middle-range hybrid HISS and plain r²SCAN. Each has its own band edges and its own curves, along the line between the two charges' minima. A small v is a vacancy. These missed their lab check: half of 16 in HSE06 were 0.12 to 2.3 eV where the measured activation energy is under 0.09, so a high one doesn't show that the real capture is slow."], "members": [{"member": "Cu_Ge in germanium", "note": "Its own record has further notes. HSE06's, DD-r²SCAN's and r²SCAN's rest on an extended curve."}, {"member": "Cu_Si in SiGe, ordered as zinc blende (the real alloy is random)", "note": "Its own record has further notes. HSE06's is not found, as the level stops moving. DD-r²SCAN's rests on an extended curve."}, {"member": "Cu_Si in silicon", "note": "Its own record has further notes. HSE06's and HISS's rest on an extended curve.", "HISS": 0.03}, {"member": "Cu_Si in 3C-SiC", "note": "Its own record has further notes. HSE06's, DD-r²SCAN's, HISS's and r²SCAN's rest on an extended curve."}, {"member": "Cu_Si in 4H-SiC", "note": "It lies on the hexagonal site of Si. HSE06's and r²SCAN's rest on an extended curve."}, {"member": "Cu_C in diamond", "note": "HSE06's is over 2.5."}]}, {"quantity": "the classical barrier to capturing a hole, in eV, where the level is in the gap and the curves give one under 2.5", "methods_and_checks": ["DFT, in supercells of 120 to 224 sites, with the screened hybrid HSE06, r²SCAN with 1/ε∞ of exact exchange (DD-r²SCAN), the middle-range hybrid HISS and plain r²SCAN. Each has its own band edges and its own curves, along the line between the two charges' minima. A small v is a vacancy. These missed their lab check: half of 16 in HSE06 were 0.12 to 2.3 eV where the measured activation energy is under 0.09, so a high one doesn't show that the real capture is slow."], "members": [{"member": "Cu_Ge in germanium", "note": "Its own record has further notes. HSE06's and DD-r²SCAN's rest on an extended curve."}, {"member": "Cu_Si in SiGe, ordered as zinc blende (the real alloy is random)", "note": "Its own record has further notes. HSE06's, HISS's and r²SCAN's rest on an extended curve."}, {"member": "Cu_Si in silicon", "note": "Its own record has further notes. HSE06's and DD-r²SCAN's rest on an extended curve."}, {"member": "Cu_Si in 3C-SiC", "note": "Its own record has further notes. HSE06's and DD-r²SCAN's rest on an extended curve."}, {"member": "Cu_Si in 4H-SiC", "note": "It lies on the hexagonal site of Si."}, {"member": "Cu_C in diamond", "note": "HSE06's is over 2.5."}]}]}